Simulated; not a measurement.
{"formula": "PtF6", "space_group": "Pnma", "property": "Bader charges", "method": {"name": "r²SCAN+rVV10, with Bader's analysis of the density", "program": "our DFT code", "known_error": "In our tests on over 100 crystals, our DFT code's and VASP's mean charges of an element differed by 0.01 e in the median, and by about 0.3 e at most, in perchlorates, where our DFT code's match a calculation with all the electrons."}, "notes": ["A Bader charge is not an oxidation state: in a salt it's usually smaller, and in an alloy it also counts how the atoms share the space.", "Our own script averages the atoms' charges, and gives any maximum of the density on a bond between two like atoms of a non-metal or metalloid to those atoms.", "Electrons between the atoms, as in an electride, count as an atom's unless the density has a maximum there.", "The values leave out spin–orbit coupling.", "The remaining notes are on the crystal's structure and ground state.", "The crystal's molecules are separate and have unpaired electrons, so the run could miss a gap that needs those to stay on their own molecules, or the molecules to distort or pair up.", "The ground state's two gaps alone don't show whether spin–orbit coupling has inverted the bands.", "Without a U, r²SCAN+rVV10 can turn an insulating oxide or halide with moments into a metal.", "The magnetic orders were compared without spin–orbit coupling, which is strong on Pt, and can change which is lowest.", "r²SCAN+rVV10 can give a metal moments that are too large, or that the real one lacks, and can choose the wrong order."], "caution": "The crystal's structure or ground state is in some doubt; see the notes after the results.", "values": {"mean_charges_e": {"Pt": 2.52, "F": -0.42}, "mean_basin_volumes_Å3": {"Pt": 10.3, "F": 13.1}}, "structure": {"cell": {"a": 8.978, "b": 8.291, "c": 4.78}, "sites": [["Pt", "4c", 0.1269, 0.25, 0.0857], ["F", "4c", 0.007, 0.25, 0.7678], ["F", "4c", 0.2468, 0.25, 0.4043], ["F", "8d", 0.0076, 0.0911, 0.2448], ["F", "8d", 0.2468, 0.0914, 0.9281]], "relaxed_in": "r²SCAN+rVV10", "starting_structure": "a calculated one from the Materials Project"}, "ground_state": {"method": "r²SCAN+rVV10", "program": "our DFT code", "energy_above_hull_meV_per_atom": 0, "magnetic_order": "ferromagnetic"}, "notes_on_the_results": {"notes": ["The remaining notes are on the crystal's structure and ground state.", "By the formula's charges, its Pt has four 5d electrons, and in an octahedron spin–orbit coupling usually leaves such an ion with no moment (J = 0). So the real crystal may well have no moments on Pt, and no order of them. In our tests K₂OsBr₆ and Ba₂YIrO₆ kept their moments even with the coupling, though both are really non-magnetic (Warzanowski et al., doi:10.1103/PhysRevB.108.125120, 2023; and Hammerath et al., arXiv:1707.06027, 2017)."]}, "run_times": {"this_property": ["Our DFT code, r²SCAN+rVV10 single point with Bader charges (28 atoms, 256 k-points, spin-polarised): 58 s on 16 vCPUs (AMD EPYC)."]}}